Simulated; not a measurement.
{"formula": "ZnSiP2", "space_group": "I-42d", "property": "the electronic and static permittivities, Born charges and optical vibrations at Γ", "method": {"name": "the dielectric response, starting from the crystal as relaxed in r²SCAN+rVV10", "program": "our DFT code", "run_in": "r²SCAN+rVV10", "as_run": ["Our DFT code calculated the response to a field by perturbation theory in r²SCAN, and the vibrations at Γ from displacements in r²SCAN+rVV10, for the relaxed crystal."], "by_quantity": ["birefringence: r²SCAN, of the electrons alone, at long wavelengths; in size", "electronic permittivity: r²SCAN", "refractive index: r²SCAN, of the electrons alone, at long wavelengths"], "in_general": "Perturbation theory gives the electronic permittivity and, except in most magnets, the Born charges. Where it can't take the ground state's functional, another stands in. Harmonic vibrations give the ions' part. Against measurements, r²SCAN's electronic permittivity was typically 5% off (HSE06's 2%), at worst 31% high or 66% low, and the top frequency 3%. Across 120 crystals, r²SCAN's static permittivity was typically 4% off below 20, and 21% above. Our DFT code gives the electrons' response and force constants. A repeat uses VASP. Our own scripts take slopes where runs give only forces or Berry phases, impose symmetry and sum rules, find the modes, and apply Gonze and Lee's formulas.", "caveats": ["In our tests r²SCAN's ε∞ was 7% above measurement in GaAs, but 29% in Cu₂O, whose band edge has d states."]}, "notes": ["Our DFT code calculated the response to a field by perturbation theory in r²SCAN, and the vibrations at Γ from displacements in r²SCAN+rVV10, for the relaxed crystal."], "caution": "Some of these results are doubtful; see the notes after them.", "values": {"electronic_permittivity": "9.49 (in r²SCAN)", "static_permittivity": 11.2, "refractive_index": "3.08 (in r²SCAN)", "birefringence": "0.015 (in r²SCAN)", "lowest_optical_vibration_at_Γ_in_cm⁻¹": 108, "highest_vibration_at_Γ_without_the_longitudinal_shift_in_cm⁻¹": 492, "highest_vibration_at_Γ_with_the_longitudinal_shift_in_cm⁻¹": 516}, "structure": {"cell": {"a": 5.363, "c": 10.442}, "sites": [["Zn", "4a", 0, 0, 0], ["Si", "4b", 0, 0, 0.5], ["P", "8d", 0.2663, 0.25, 0.125]], "relaxed_in": "r²SCAN+rVV10", "starting_structure": "a calculated one from the Open Quantum Materials Database"}, "notes_on_the_results": {"notes": ["Electronic permittivity ε∞, with the ions held: 9.46 in the plane of a and b and 9.55 along c, with a mean of 9.49. Well below the gap and above the vibrations, the mean gives a refractive index of 3.080, and the birefringence is 0.015, with the higher index for a field along c. In r²SCAN, whose gaps are usually too narrow, the least direct gap is only 1.49 eV, so the index and the figures that follow from it may be too large. In our tests r²SCAN's ε∞ was 7% above measurement in GaAs, but 29% in Cu₂O, whose band edge has d states.", "Born charges in e, as means over directions: Zn +1.61, Si +2.19, P −1.90 (principal values −2.10, −1.84 and −1.76).", "Static permittivity, with the ions free and the cell held: 11.1 in the plane of a and b and 11.2 along c, with a mean of 11.2. Of the 1.68 that the ions add to the mean, 0.57 comes from the vibration at 492 cm⁻¹ (kinetic energy 56% Si and 44% P), 0.28 from that at 350 cm⁻¹ (81% P and 15% Zn) and 0.27 from that at 492 cm⁻¹ (54% P and 46% Si). The lowest vibration that adds 0.1 or more is at 188 cm⁻¹ (34% Zn, 34% P and 32% Si), and adds 0.16. The polar vibrations' mean frequency, weighted by what each adds and taken over inverse squares, is 345 cm⁻¹.", "Optical vibrations at Γ, without the longitudinal shift, in cm⁻¹: 108* (×2), 135, 151*, 188* (×2), 263* (×2), 330, 330* (×2), 335, 340, 350*, 390, 462* (×2), 469, 492* (×2), 492*. Those marked * are infrared-active. The lowest one's kinetic energy is 74% Zn and 22% P, and the highest one's 54% P and 46% Si. With the field that a long polar wave brings, the highest frequency in any direction is 516 cm⁻¹, and that vibration's kinetic energy is 56% Si and 44% P."], "on_the_method": {"caveats": ["In r²SCAN, whose gaps are usually too narrow, the least direct gap is only 1.49 eV, so the index and the figures that follow from it may be too large."]}}, "run_times": {"this_calculation": ["Our DFT code, r²SCAN+rVV10 finite-difference Γ-point phonons with their ground state (8 atoms, 147 k-points): 62 s on 16 vCPUs (AMD EPYC).", "Our DFT code, r²SCAN DFPT permittivity and Born charges with their ground state (8 atoms, 147 k-points, 256-point k-mesh for the field's response in a reduced basis): 60 s on 16 vCPUs (AMD EPYC).", "Together these used 33 vCPU-minutes."]}}